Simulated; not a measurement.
{"formula": "Y6AgTe5", "space_group": "C2/m", "property": "optical response and colour of a metal", "method": {"name": "r²SCAN+rVV10", "program": "dft", "known_error": "In our tests on 21 metals, its reflectance near 633 nm missed the measured one by 4 percentage points in the median, but by 19 to 28 in copper, TiN and AuAl₂, and in an earlier test by 38 in VN."}, "notes": ["The spectrum is that of independent particles, without local fields or spin–orbit coupling. The free electrons' damping isn't calculated, but taken as 0.1 eV. The transitions between bands are smeared by 0.1 eV, and their lifetimes, which would smooth peaks and dips, are left out.", "A reflectance is a flat surface's at normal incidence, and the colour is that of its mirror reflection in daylight. They and ε are means over polarisations. The film is free-standing and has that mean ε, and the sunlight is AM1.5G. The sphere is far smaller than the wavelength, and a value for a range is a mean over photon energy. The dip is the lowest clear local minimum from 390 to 750 nm, and its place is only rough.", "The lowest plasmon is taken as the first energy at which ε₁ rises through zero with an ε₂ under 2, or under 5 if that zero is sharp. The strongest peak of energy loss can lie far higher. Over 8 eV ε₁ often grazes zero, so the plasmon can be many eV wide, and another zero could have counted. Its energy hasn't been tested against measurement."], "structure": {"cell": {"a": 7.515, "b": 12.983, "c": 7.494, "beta": 109.44}, "sites": [["Ag", "2a", 0, 0, 0], ["Y", "4i", 0.2323, 0, 0.7566], ["Y", "8j", 0.2343, 0.1572, 0.2347], ["Te", "2d", 0, 0.5, 0.5], ["Te", "4g", 0, 0.3357, 0], ["Te", "4h", 0, 0.1764, 0.5]], "relaxed_in": "r²SCAN+rVV10", "starting_structure": "a calculated one from the Alexandria database"}, "values": {"unscreened_plasma_energy_of_free_electrons_eV": 2.3, "least_unscreened_plasma_energy_over_polarisations_eV": 2.22, "polarisation_of_plasmon_and_onset": "none, as they are those of the mean ε", "lowest_plasmon_eV": 15.48, "interband_onset_eV": null, "reflectance_percent": {"450 nm": 22, "550 nm": 27, "633 nm": 37, "650 nm": 38}, "permittivity_at_633_nm": {"ε1": -0.15, "ε2": 7.0}, "dip_in_reflectance": {"wavelength_nm": 460, "reflectance_percent": 21}, "interband_ε2": {"0.5 eV": 38, "0.75 eV": 33, "1 eV": 27, "1.25 eV": 17, "1.5 eV": 12, "2 eV": 6.7, "3 eV": 5.1, "5 eV": 8.5}, "plasmonic_quality_−ε1/ε2_at_633_nm": 0.02, "colour_CIELAB": {"L*": 60, "a*": 8, "b*": 10, "C*": 13}, "sunlight_absorbed_by_an_opaque_piece_percent": 57, "daylight_through_a_10_nm_film_percent": 58, "width_of_hyperbolic_range_eV": 0.0, "absorption_of_a_small_sphere_in_water_um2_per_um3": {"400 to 700 nm": 21, "700 to 1350 nm": 11}, "mean_interband_ε2_from_800_to_2500_nm": 25}, "ground_state": {"method": "r²SCAN+rVV10", "program": "dft", "energy_above_hull_meV_per_atom": 3, "magnetic_order": "none"}, "notes_on_the_results": {"notes": ["The free electrons' plasma energy is 2.30 eV (2.4 at 7° from a, 2.3 nearly perpendicular to the ab plane and 2.2 along b). The mean ε₁ first rises through zero at 0.37 eV, but with an ε₂ of 43 that is too damped to count as a plasmon. The lowest zero that is sharp, or has little loss, is the plasmon at 15.48 eV.", "Up to 8 eV, the mean ε₂ of the transitions between bands has a local peak of 9.2 at 5.7 eV. It is already over 1 at 0.3 eV, the lowest energy that is looked at, so no onset is given. A clear window, in which it stays under 1 just above the plasmon, is looked for only where the plasmon lies under 5 eV.", "At 633 nm, by axis, ε is −0.66 + 7.2i along c, −0.07 + 6.9i perpendicular to the bc plane and 0.29 + 6.9i along b. Depending on the polarisation, the reflectance runs from 35 to 39%, a contrast of 4 points.", "Between 0.5 and 5 eV, a small sphere of it in water absorbs with its most prominent peak at 2.09 eV, where its cross-section for each volume is 26 μm² per μm³ and ε is 0.12 + 6.4i for the polarisation that absorbs most. By 5 eV that cross-section has risen further, to 40. The sphere's plasmon needs ε₁ near −3.5 and a small ε₂.", "From 0.67 eV to 0.99 eV, ε₁ is negative for one polarisation and positive for another, and that is the widest of several such stretches. But to count as hyperbolic it has to be larger in size than ε₂ in both, and no such range is 0.05 eV wide. Within that stretch it comes nearest at 0.80 eV, where ε is −7.0 + 36i along b and 4.6 + 31i at 4° from a."]}, "run_times": {"this_property": ["r²SCAN+rVV10 single point with independent-particle optics (12 atoms, 192 k-points, 48-point k-mesh for the optics, 208 bands, k·p interpolation between the k-points): 57 s on 16 vCPUs (AMD EPYC)."]}}